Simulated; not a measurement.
{"formula": "CsSnPS4", "space_group": "Pnma", "property": "Seebeck coefficient against doping and temperature", "of": {"carriers": "holes"}, "method": {"name": "Boltzmann equation at a constant relaxation time, on HSE06's bands with spin–orbit coupling, as our own script fitted them to its levels and r²SCAN's", "program": "The DFT code and BoltzTraP2 26.3.1", "known_error": "In our only tests with gaps over 1 eV in r²SCAN, on three oxides and TiCoSb, whose gaps reach 2.2 eV, it fell short of all 14 measured coefficients, typically by a third. Our checks add no k-points between the lines that a note describes, so a value can occasionally be off by several times what they show, above all where many bands cross near an edge, as in a supercell."}, "notes": ["Each mass is that of one parabolic band with as many holes and the same conductivity or Seebeck coefficient.", "While one sign of carrier conducts, the coefficient depends on how the relaxation time changes with energy, and not on its length. The second set of values has scattering in proportion to the density of states, which in doped crystals missed measurements by more, nearly always falling short, and sometimes had the wrong sign.", "The highest power factor is sought among the dopings of 10¹⁷ to 10²¹ per cm³ that give the coefficient the carriers' own sign, and leave the Fermi level within 0.5 eV of the gap.", "Doping only moves the Fermi level in the static crystal's bands, which is crude at 10²¹ per cm³. Phonon drag and polarons are left out, and whether the crystal can be so doped or so heated isn't calculated.", "The remaining notes are on the crystal's structure and ground state.", "The gap in r²SCAN+rVV10 is typically 20 to 30% too narrow, by our tests."], "caution": "Some of these results are doubtful; see the notes after them.", "structure": {"cell": {"a": 18.311, "b": 6.667, "c": 6.194}, "sites": [["Cs", "4c", 0.204, 0.25, 0.1156], ["Sn", "4c", 0.5009, 0.25, 0.7867], ["P", "4c", 0.4043, 0.25, 0.3093], ["S", "4c", 0.0169, 0.25, 0.1445], ["S", "4c", 0.3522, 0.25, 0.5955], ["S", "8d", 0.1217, 0.4992, 0.6351]], "relaxed_in": "r²SCAN+rVV10", "starting_structure": "a calculated one from the Materials Project"}, "values": {"net_doping_per_cm3": [1e+18, 1e+19, 1e+20, 1e+21], "seebeck_coefficient_microvolt_per_K": {"300 K": [623, 425, 226, 34], "600 K": [668, 470, 270, 67], "900 K": [694, 495, 296, 95]}, "seebeck_coefficient_with_scattering_by_density_of_states_microvolt_per_K": {"300 K": [632, 434, 237, 39], "600 K": [678, 480, 280, 70], "900 K": [699, 500, 300, 90]}, "seebeck_coefficient_by_axis_microvolt_per_K": {"a": {"300 K": [null, null, null, null], "600 K": [null, null, null, null], "900 K": [null, null, null, null]}, "b": {"300 K": [613, 415, 217, 32], "600 K": [666, 468, 269, 73], "900 K": [704, 506, 308, 125]}, "c": {"300 K": [626, 427, 228, 34], "600 K": [668, 470, 270, 66], "900 K": [692, 493, 294, 89]}}, "conductivity_over_relaxation_time_1e18_per_ohm_m_s": {"300 K": [0.026, 0.26, 2.5, 21], "600 K": [0.023, 0.23, 2.3, 20], "900 K": [0.022, 0.22, 2.1, 18]}, "conductivity_over_relaxation_time_by_axis_1e18_per_ohm_m_s": {"a": {"300 K": [null, null, null, null], "600 K": [null, null, null, null], "900 K": [null, null, null, null]}, "b": {"300 K": [0.012, 0.12, 1.2, 10], "600 K": [0.011, 0.11, 1.1, 9.0], "900 K": [0.01, 0.1, 1.0, 9.1]}, "c": {"300 K": [0.064, 0.64, 6.4, 54], "600 K": [0.059, 0.59, 5.9, 50], "900 K": [0.054, 0.54, 5.4, 46]}}, "fermi_level_below_the_valence_band_top_eV": {"300 K": [-0.14, -0.08, -0.01, 0.14], "600 K": [-0.31, -0.19, -0.06, 0.14], "900 K": [-0.49, -0.31, -0.13, 0.13]}, "conductivity_mass_in_electron_masses": {"300 K": [1.1, 1.1, 1.1, 1.3], "600 K": [1.2, 1.2, 1.2, 1.4], "900 K": [1.3, 1.3, 1.3, 1.5]}, "seebeck_mass_in_electron_masses": {"300 K": [2.7, 2.7, 2.6, 1.1], "600 K": [1.9, 1.9, 1.9, 1.1], "900 K": [1.6, 1.6, 1.5, 1.1]}, "highest_power_factor_over_relaxation_time_1e10_W_per_m_K2_s": {"300 K": 14, "600 K": 20, "900 K": 25}, "doping_at_that_power_factor_per_cm3": {"300 K": 2e+20, "600 K": 3e+20, "900 K": 4e+20}, "seebeck_coefficient_at_that_power_factor_microvolt_per_K": {"300 K": 179, "600 K": 186, "900 K": 185}, "gap_of_these_bands_eV": 2.52}, "ground_state": {"method": "r²SCAN+rVV10", "program": "dft", "energy_above_hull_meV_per_atom": 16, "magnetic_order": "none"}, "notes_on_the_results": {"notes": ["The bands are r²SCAN's, corrected by a fit to HSE06's own levels at 34 k-points. Near the edges the fit misses a point that is left out of it by about 2 meV, on average.", "The bands have a gap of 2.52 eV, against a gap of 2.12 eV in r²SCAN with spin–orbit coupling.", "The sums count the calculated bands' states within 1.2 eV of the band edges, with BoltzTraP2's limit on the Fermi function's argument (fd._FD_XMAX) set to 60. For the second set, our script finds the mean squared velocity at each energy in bins of 0.005 meV, on up to eight randomly shifted k-meshes.", "BoltzTraP2 interpolated the bands from 378 k-points that symmetry leaves distinct, and misses further points near the edges by about 1 meV. The crystal's lattice planes lie up to 18.3 Å apart, so each k-point near a band edge was put on a line of 16 across the zone, at right angles to those planes. As a check, the sums were repeated with lines of half as many, and with a Fourier series that is smoother from one line to the next, each time with other random shifts. That changes the given tables of Seebeck coefficients and conductivities by 4% or less, with a coefficient's size taken as at least 86 μV/K and at most 500. Any that it changes by over 5%, or doesn't give, is null, as is an axis's coefficient wherever its conductivity is. So is any mass or power factor that rests on one, or itself changes by over 10%, or whose best doping isn't settled. The values along an axis are null wherever it conducts under 2% as well as the best, since the fit's errors of a few meV can exceed the bands' own dispersion along it.", "The values without an axis are for grains of all orientations side by side. It can conduct under 5% as well along a as it does at best, so the coefficient there is of little use.", "The remaining notes are on the crystal's structure and ground state.", "The crystal's relaxation moved far from the starting structure."]}, "run_times": {"this_property": ["r²SCAN single point (28 atoms, 12 k-points): 16 s on 4 vCPUs (AMD EPYC).", "r²SCAN single point (28 atoms, 60 k-points): 12 s on 16 vCPUs (AMD EPYC).", "r²SCAN single point with band energies, 3 runs (28 atoms, 12 k-points): from 15 s (bands at 32 k-points) to 18 s (bands at 33 k-points) on 16 vCPUs (AMD EPYC), summing to 50 s.", "r²SCAN single point with band energies, 3 runs (28 atoms, 12 k-points): from 20 s (bands at 6 k-points) to 22 s (bands at 5 k-points) on 4 vCPUs (AMD EPYC), summing to 62 s.", "r²SCAN+SOC single point with band energies, 6 runs (28 atoms, 12 k-points): from 9 s (bands at 4 k-points) to 2.4 min (bands at 43 k-points) on 16 vCPUs, summing to 7.3 min.", "Gaussian-process model of a hybrid's correction to the bands, 3 runs: 1 s each on 4 vCPUs (AMD EPYC), summing to 3 s.", "HSE06+SOC single point with band energies, 5 runs (28 atoms, 9 k-points, bands at 6 k-points, light settings): 2.4 to 4.5 min each on 32 vCPUs (Intel Xeon), summing to 18 min.", "r²SCAN+SOC single point with band energies, 4 runs (28 atoms, 12 k-points): from 85 s to 5.7 min (both of those: bands at 60 k-points) on 16 vCPUs (Intel Xeon), summing to 13 min.", "BoltzTraP2, band interpolation and Boltzmann transport, 3 runs (28 atoms, 20 bands): from 10 s (200 irreducible k-points) to 26 s (378 irreducible k-points) on 4 vCPUs (AMD EPYC), summing to 54 s.", "Together these used 15 vCPU-hours."]}}